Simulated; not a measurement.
{"formula": "TmPtSi", "space_group": "Pnma", "property": "electric field gradients and quadrupole couplings", "method": {"name": "r²SCAN", "program": "our DFT code", "known_error": "These runs use's own PAW data, which differ from the ground state's."}, "notes": ["The gradients are for atoms at rest. Vzz is the tensor's principal value of largest size.", "Spin–orbit coupling is left out, which can move the gradients at and beside Pt. In our tests it moved some heavy elements' by next to nothing, and Bi's in Bi₂Se₃ by over half.", "We haven't compared a gradient at Pt with measurement, so the known error doesn't cover it.", "In our tests on five metals of lanthanides with 4f in the core, each relaxed in both codes, our DFT code's and VASP's gradients at atoms other than the lanthanide and Pt differed by up to a quarter, and small ones and their asymmetries by more.", "The remaining notes are on the crystal's structure and ground state.", "A real form can lie above another if it is made at high pressure or temperature. DFT can also misrank two forms, as r²SCAN puts rutile above anatase, and hcp Co above bcc.", "Tm is calculated as trivalent, with its 4f electrons held in the core, so their moment and levels are left out. Its PAW file is pslibrary's, regenerated with an added f projector that was set by agreement with VASP.", "The ground state's values with spin–orbit coupling are our DFT code's without it, plus the changes that VASP finds in r²SCAN, since our DFT code can't add it with our PAW files that hold 4f electrons in the core."], "caution": "Some of these results are doubtful; see the notes after them.", "values": {"sites": {"Tm": {"Vzz_1e21_V_per_m2": null}, "Pt": {"Vzz_1e21_V_per_m2": 16.8, "asymmetry": 0.18, "Vzz_axis": "towards a neighbouring Si"}, "Si": {"Vzz_1e21_V_per_m2": 2.71, "asymmetry": 0.15}}}, "structure": {"cell": {"a": 6.885, "b": 4.233, "c": 7.392}, "sites": [["Tm", "4c", 0.0036, 0.25, 0.2018], ["Pt", "4c", 0.2986, 0.25, 0.9151], ["Si", "4c", 0.1876, 0.25, 0.5888]], "relaxed_in": "r²SCAN", "starting_structure": "a calculated one from the Materials Project"}, "ground_state": {"method": "r²SCAN", "program": "our DFT code", "energy_above_hull_meV_per_atom": 6, "magnetic_order_without_4f_moments": "none"}, "notes_on_the_results": {"notes": ["In 10²¹ V/m², Vzz comes out as +1.28 (asymmetry 0.19) at Tm. That isn't given as a value, since the 4f electrons are frozen as a round shell, which leaves out their own gradient.", "By Löwdin's projections in our DFT code, Pt's d orbitals hold 8.92 electrons, and dxy + dx²−y² − (dxz + dyz)/2 − dz² is −0.04, with z along the axis of Vzz. These counts move charge from anions to cations, so they compare only between sites with like neighbours, and to about 0.03 electron. A positive imbalance makes Vzz more positive, but uneven p orbitals, which aren't counted, often outweigh it.", "The gradient at Pt is what is left of large parts that cancel.", "At Si, a coarser mesh of k-points may change the gradient by up to a quarter, or by 0.04 × 10²¹ V/m² where it is small.", "The remaining notes are on the crystal's structure and ground state.", "The crystal lies 6 meV per atom above another structure of this formula, one built by analogy with a form of YPdSi, in space group Pmmn."]}, "run_times": {"this_property": ["Our DFT code, r²SCAN single point with electric field gradients (12 atoms, 910 k-points): 1.9 min on 4 vCPUs (Intel Xeon).", "Our DFT code, r²SCAN single point with electric field gradients on a coarser k-mesh as a check (12 atoms, 400 k-points): 54 s on 4 vCPUs (Intel Xeon).", "Our DFT code, r²SCAN single point (12 atoms, 400 k-points): 50 s on 4 vCPUs (AMD EPYC).", "Together these used 15 vCPU-minutes."]}}